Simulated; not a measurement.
{"formula": "CaMoO3", "space_group": "Pnma", "property": "Raman spectrum", "method": {"name": "harmonic modes at Γ, from force constants by displacements in r²SCAN+U", "program": "The DFT code, with our own scripts for the modes and their symmetries", "known_error": "In our tests on 11 magnets with a gap, ten of them with a U, half of 62 measured Raman lines were met within 1.2%, and nine in ten within 3.8%."}, "notes": ["Only a few kinds of bond are examined in naming a mode's motion, so it may also stretch others.", "Scattering by magnons is left out.", "The remaining notes are on the crystal's structure and ground state.", "A real form can lie above another if it is made at high pressure or temperature. DFT can also misrank two forms, as r²SCAN puts rutile above anatase, and hcp Co above bcc.", "The gap in r²SCAN+U may be too narrow, but a U on Mo or W can also open a gap in a crystal that is really a metal.", "r²SCAN+U can choose the wrong magnetic order, or give one to a crystal that really has none."], "caution": "The crystal's structure or ground state is in some doubt; see the notes after the results.", "structure": {"cell": {"a": 5.666, "b": 7.728, "c": 5.479}, "sites": [["Ca", "4c", 0.054, 0.25, 0.4831], ["Mo", "4a", 0, 0, 0], ["O", "4c", 0.47, 0.25, 0.5969], ["O", "8d", 0.2102, 0.5517, 0.6932]], "relaxed_in": "r²SCAN+U (U = 2.7 eV on Mo)", "starting_structure": "a measured one from the Crystallography Open Database"}, "values": {"lines_allowed_by_symmetry": 24, "strongest_line_cm-1": null, "strongest_line_percent_of_area": null, "strongest_line_efficiency_1e-9_per_cm_per_sr": null, "total_efficiency_1e-9_per_cm_per_sr": null, "lines": [{"frequency_cm-1": 160, "symmetry": "Ag", "kinetic_energy_and_motion": "O 69%, Ca 31%"}, {"frequency_cm-1": 168, "symmetry": "Ag", "kinetic_energy_and_motion": "Ca 86%"}, {"frequency_cm-1": 169, "symmetry": "B2g", "kinetic_energy_and_motion": "Ca 87%"}, {"frequency_cm-1": 177, "symmetry": "B1g", "kinetic_energy_and_motion": "O 83%, Ca 17%"}, {"frequency_cm-1": 180, "symmetry": "B3g", "kinetic_energy_and_motion": "Ca 83%, O 17%"}, {"frequency_cm-1": 218, "symmetry": "B2g", "kinetic_energy_and_motion": "O 69%, Ca 31%"}, {"frequency_cm-1": 227, "symmetry": "B1g", "kinetic_energy_and_motion": "Ca 62%, O 38%"}, {"frequency_cm-1": 238, "symmetry": "B2g", "kinetic_energy_and_motion": "Ca 73%, O 27%"}, {"frequency_cm-1": 251, "symmetry": "Ag", "kinetic_energy_and_motion": "Ca 70%, O 30%"}, {"frequency_cm-1": 283, "symmetry": "B3g", "kinetic_energy_and_motion": "O 83%, Ca 17%"}, {"frequency_cm-1": 284, "symmetry": "Ag", "kinetic_energy_and_motion": "O 95%"}, {"frequency_cm-1": 344, "symmetry": "Ag", "kinetic_energy_and_motion": "O 92%"}, {"frequency_cm-1": 351, "symmetry": "B2g", "kinetic_energy_and_motion": "O 92%"}, {"frequency_cm-1": 351, "symmetry": "B1g", "kinetic_energy_and_motion": "O 81%, Ca 19%"}, {"frequency_cm-1": 385, "symmetry": "B3g", "kinetic_energy_and_motion": "O 99%"}, {"frequency_cm-1": 390, "symmetry": "B2g", "kinetic_energy_and_motion": "O 99%"}, {"frequency_cm-1": 419, "symmetry": "Ag", "kinetic_energy_and_motion": "O 100%"}, {"frequency_cm-1": 438, "symmetry": "B2g", "kinetic_energy_and_motion": "O 99%"}, {"frequency_cm-1": 606, "symmetry": "B3g", "kinetic_energy_and_motion": "O 100%; stretches Mo–O"}, {"frequency_cm-1": 624, "symmetry": "B1g", "kinetic_energy_and_motion": "O 100%; stretches Mo–O"}, {"frequency_cm-1": 644, "symmetry": "Ag", "kinetic_energy_and_motion": "O 100%; stretches Mo–O"}, {"frequency_cm-1": 736, "symmetry": "B2g", "kinetic_energy_and_motion": "O 100%; stretches Mo–O"}, {"frequency_cm-1": 755, "symmetry": "B1g", "kinetic_energy_and_motion": "O 99%; stretches Mo–O"}, {"frequency_cm-1": 782, "symmetry": "B3g", "kinetic_energy_and_motion": "O 100%; stretches Mo–O"}], "optical_modes_by_where_symmetry_allows_them": {"Raman": "7Ag + 5B1g + 7B2g + 5B3g", "infrared": "9B1u + 7B2u + 9B3u", "neither Raman nor infrared": "8Au"}}, "ground_state": {"method": "r²SCAN+U", "program": "dft", "energy_above_hull_meV_per_atom": 6, "magnetic_order": "antiferromagnetic", "kind_of_order_is_decided_in_this_method": false}, "notes_on_the_results": {"notes": ["The lines' areas aren't calculated. The DFT code gives a magnet's only in a GGA, and in PBEsol without a U this one has no gap, or almost none.", "A separate calculation of its harmonic spectrum, by frozen waves, found no imaginary mode at its own wavevectors.", "The remaining notes are on the crystal's structure and ground state.", "The crystal lies 6 meV per atom above another structure of this formula, one from the Materials Project in space group P2_1/c, which starts out like this one and relaxes to a lower minimum.", "Against the structure on which the magnetic orders were first compared, the lowest one's relaxation strains the crystal by up to 2.0% and shifts atoms by up to 0.06 Å."]}, "run_times": {"this_property": ["r²SCAN+U finite-difference Γ-point phonons with their ground state (20 atoms, 96 k-points, spin-polarised): 9.8 min on 16 vCPUs (AMD EPYC).", "PBEsol single point (20 atoms, 36 k-points, spin-polarised): 13 s on 4 vCPUs (AMD EPYC).", "Together these used 2.6 vCPU-hours."]}}